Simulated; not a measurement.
{"formula": "Co7Se8", "space_group": "P3_121", "property": "relaxed structure and formation energy", "method": {"name": "r²SCAN", "program": "dft", "known_error": "On magnetic metals in our tests, it missed measured formation enthalpies by 0.08 eV per atom and volumes by 2% on average. Its competing phases and elements may have used any of our builds. Put on one zero, their energies agreed within 0.13 meV per atom in nine of ten, but about one magnetic run in fifty ended in another state."}, "notes": ["A learned potential took the relaxation's first steps, and DFT finished it. No distortion of lower symmetry was looked for, except any that an order of spins or orbitals brings, so the crystal may be unstable against one.", "The hull is built from a list of measured and predicted phases of these elements, in the same method. Most of those were relaxed by a learned potential and then loosely by DFT, which in a few left the potential's cell as it was.", "In our tests the cohesive energies of 22 transition metals missed by 0.4 eV per atom on average, and a compound carries its elements' errors in proportion.", "The states at the Fermi level are averaged over about 0.1 eV.", "A label such as Co1 counts that element's sites, in the structure's order.", "The formation energy is relative to ferromagnetic fcc Co (lower in r²SCAN than its usual form) and trigonal Se.", "Our list of phases has no other structure of this formula, so none was compared.", "Without a U, r²SCAN can turn an insulating sulfide or selenide with moments into a metal, as r²SCAN did GaV₄S₈ in our tests, though most such metals had no gap in HSE06 either.", "r²SCAN can give a metal moments that are too large, or that the real one lacks, and can choose the wrong order."], "caution": "Some of these results are doubtful; see the notes after them.", "structure": {"cell": {"a": 7.258, "c": 15.774}, "sites": [["Co", "3a", 0.0114, 0, "1/3"], ["Co", "3a", 0.4896, 0, "1/3"], ["Co", "3b", 0.0036, 0, "5/6"], ["Co", "6c", 0.0034, 0.508, 0.3278], ["Co", "6c", 0.0004, 0.5033, 0.8345], ["Se", "6c", 0.1656, 0.3342, 0.5835], ["Se", "6c", 0.1674, 0.8329, 0.5872], ["Se", "6c", 0.1684, 0.334, 0.2562], ["Se", "6c", 0.3327, 0.6683, 0.4116]], "relaxed_in": "r²SCAN", "before_relaxation": {"source": "a calculated one from the Materials Cloud three-dimensional crystals database, as copied in the data set Massive Atomic Diversity", "space_group": "P3_121", "cell": {"a": 7.066, "c": 15.192}, "sites": [["Co", "3a", 0.0184, 0, "1/3"], ["Co", "3a", 0.4748, 0, "1/3"], ["Co", "3b", 0.026, 0, "5/6"], ["Co", "6c", 0.0055, 0.5285, 0.3218], ["Co", "6c", 0.0158, 0.5095, 0.8391], ["Se", "6c", 0.1538, 0.3231, 0.5754], ["Se", "6c", 0.1563, 0.8195, 0.5837], ["Se", "6c", 0.1639, 0.3402, 0.2552], ["Se", "6c", 0.3222, 0.6648, 0.4132]]}}, "values": {"formation_energy_eV_per_atom": -0.247, "energy_above_hull_meV_per_atom": 74, "cohesive_energy_eV_per_atom": 3.8, "band_gap_eV": 0.0, "states_at_fermi_level_per_eV_per_atom": 0.43, "unenhanced_sommerfeld_coefficient_mJ_per_K2_per_mol_of_atoms": 1.01, "density_g_per_cm3": 7.23, "volume_Å3_per_atom": 15.99, "magnetic_order": "antiferromagnetic", "kind_of_order_is_decided_in_this_method": true, "net_moment_μB_per_formula_unit": 0.0, "dimensions_of_bonding": 3, "is_polar": false, "nearest_neighbours_Å": {"Co–Se": 2.39}, "neighbours": {"Co1 and Co2": "6 Se at 2.41 to 2.51 Å and 2 Co at 2.63 to 2.65 Å [CoSe₆ octahedron, angles 81 to 97°]", "Co3 and Co5": "6 Se at 2.49 to 2.52 Å and 2 Co at 2.63 to 2.70 Å [CoSe₆ octahedron, angles 85 to 93°]", "Co4": "6 Se at 2.39 to 2.53 Å and 1 Co at 2.70 Å [CoSe₆ octahedron, angles 82 to 99°]", "Se1, Se3 and Se4": "5 Co at 2.39 to 2.52 Å", "Se2": "6 Co (2 at 2.50, 3 at 2.51 and 1 at 2.53 Å)"}, "lowest_mixture_of_other_formulas": [{"formula": "CoSe", "space_group": "F-43m", "share_of_atoms": 0.533, "formation_energy_eV_per_atom": -0.304, "structure_is_by_analogy": true}, {"formula": "Co3Se4", "space_group": "Fd-3m", "share_of_atoms": 0.467, "formation_energy_eV_per_atom": -0.339, "structure_is_from": "the Materials Project"}], "energy_above_that_mixture_meV_per_atom": 74}, "notes_on_the_results": {"notes": ["Through their 6 Se, Co1 and Co2 each share faces with 2 Co, edges with 6 Co, and corners with 8 Co (Co–Se–Co 128 to 130°). Through their 6 Se, Co3 and Co5 each share faces with 2 Co, edges with 4 Co, and corners with 12 Co (Co–Se–Co 128 to 131°). Through its 6 Se, Co4 shares a face with 1 Co, edges with 6 Co, and corners with 10 Co (Co–Se–Co 128 to 131°).", "A non-collinear magnetic order, of which none was calculated, is likely to be lower.", "In its magnetic order, a distortion strains the crystal by up to 0.5% and shifts atoms by up to 0.04 Å, which is averaged out in the structure that is given. Before that averaging, 1/3 of Co3 has 6 Se at 2.50 Å and 2/3 has 6 Se at 2.48 to 2.55 Å; 1/3 of Co4 has 6 Se at 2.38 to 2.51 Å and 2/3 has 6 Se at 2.39 to 2.54 Å; 1/3 of Co2 has 6 Se (2 at 2.39, 2 at 2.45 and 2 at 2.48 Å) and 2/3 has 6 Se at 2.40 to 2.52 Å."]}, "run_times": {"relaxation_and_ground_state": ["The learned potential PET-OMat, first guess at the structure, which DFT may not use (45 atoms): 8 s on 4 vCPUs (AMD EPYC).", "r²SCAN single point, 43 runs (45 atoms): from 67 s (72 k-points, light settings) to 70 min (72 k-points, spin-polarised, light settings) on 4 vCPUs, summing to 6.9 h.", "r²SCAN single point, 58 runs (spin-polarised): from 57 s to 14 min (both of those: 45 atoms, 72 k-points, light settings) on 16 vCPUs, summing to 4.4 h.", "r²SCAN single point, 20 runs (spin-polarised): from 6 s to 41 s (both of those: 45 atoms, 72 k-points, light settings) on one H100 GPU, summing to 4.2 min.", "r²SCAN relaxation, 8 runs (spin-polarised): from 2.3 min (45 atoms, 75 k-points, 8 steps) to 14 min (90 atoms, 36 k-points, 6 steps) on 16 vCPUs, summing to 58 min.", "r²SCAN relaxation (45 atoms, 75 k-points, spin-polarised, 7 steps): 15 s on one H100 GPU.", "r²SCAN single point, with its SCF unconverged (45 atoms, 72 k-points, spin-polarised, light settings): 65 min on 16 vCPUs (AMD EPYC).", "r²SCAN single point (45 atoms, 72 k-points, spin-polarised, light settings): 1.9 h on 32 vCPUs (AMD EPYC).", "r²SCAN single point with band energies (90 atoms, 72 k-points, bands at 68 k-points, spin-polarised): 13 min on 16 vCPUs (AMD EPYC).", "Together these used 195 vCPU-hours and 4.4 min of an H100."]}}